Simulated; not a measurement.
{"formula": "ZrRh2Ag", "space_group": "P4/mmm", "property": "plasma frequency and Fermi velocity", "method": {"name": "r²SCAN", "program": "The DFT code and BoltzTraP2 26.3.1", "known_error": "In our tests on 28 metals, its plasma frequencies missed the measured ones by 13% in the median and were mostly too high, most of all in the magnets Fe and FeSn, at 1.7 and 2.6 times the measured."}, "notes": ["BoltzTraP2 interpolated the bands from 702 irreducible k-points. The sums over the Fermi surface are at 300 K, without spin–orbit coupling. The plasma frequency is Drude's, unscreened. All electrons are taken to have one mean free path λ, which isn't calculated. Correlations that make electrons heavier are left out."], "structure": {"cell": {"a": 4.133, "c": 3.737}, "sites": [["Zr", "1a", 0, 0, 0], ["Rh", "2e", 0, 0.5, 0.5], ["Ag", "1c", 0.5, 0.5, 0]], "relaxed_in": "r²SCAN", "starting_structure": "a calculated one from the Alexandria database"}, "values": {"plasma_frequency_eV": 4.17, "rms_fermi_velocity_1e5_m_per_s": 3.64, "resistivity_times_mean_free_path_1e-16_ohm_m2": 11.9, "lowest_plasma_frequency_eV": 3.62, "highest_plasma_frequency_eV": 4.42, "resistivity_times_mean_free_path_along_best_axis_1e-16_ohm_m2": 10.2, "resistivity_times_mean_free_path_along_worst_axis_1e-16_ohm_m2": 17.7}, "ground_state": {"method": "r²SCAN", "program": "dft", "energy_above_hull_meV_per_atom": 84, "magnetic_order": "none"}, "notes_on_the_results": {"notes": ["The plasma frequency is 4.42 eV in the ab plane and 3.62 along c, with a root mean square of 4.17. On their own k-mesh, these sums have 0.80 states per eV and atom at the Fermi level.", "The resistivity times λ is 10.2 × 10⁻¹⁶ Ω m² in the ab plane and 17.7 along c, with a harmonic mean of 11.9."]}, "run_times": {"this_property": ["r²SCAN single point with band energies, 5 runs (4 atoms, 686 k-points): from 6 s (bands at 294 k-points) to 17 s (bands at 320 k-points) on 4 vCPUs (AMD EPYC), summing to 59 s.", "BoltzTraP2, band interpolation and Boltzmann transport, 3 runs (4 atoms, 5 bands): from 8 s (120 irreducible k-points) to 9 s (702 irreducible k-points) on 4 vCPUs (Intel Xeon), summing to 25 s.", "Together these used 5.6 vCPU-minutes."]}}